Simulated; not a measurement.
{"formula": "CoSF", "space_group": "P2/m", "property": "effective masses", "method": {"name": "r²SCAN without spin–orbit coupling or phonons, as the bare bands' conductivity masses, averaged over each edge's carriers at 300 K", "program": "The DFT code and BoltzTraP2 26.3.1", "known_error": "We have no test on magnets, whose masses depend strongly on the functional."}, "notes": ["A carrier's mass is the harmonic mean over directions.", "The distance to the next band is the least at one k-point, among the states within 0.1 eV of the edge.", "The moments are held in their order, which a real crystal may have lost at 300 K. Another order, even of nearly the same energy, can halve or double a heavy mass.", "The remaining notes are on the crystal's structure and ground state.", "r²SCAN can choose the wrong magnetic order, or give one to a crystal that really has none."], "caution": "Some of these results are doubtful; see the notes after them.", "structure": {"cell": {"a": 4.422, "b": 3.245, "c": 5.65, "beta": 96.63}, "sites": [["Co", "1a", 0, 0, 0], ["Co", "1h", 0.5, 0.5, 0.5], ["S", "2m", 0.2066, 0, 0.6168], ["F", "2n", 0.2482, 0.5, 0.138]], "relaxed_in": "r²SCAN", "starting_structure": "a calculated one from the Open Quantum Materials Database"}, "values": {"electron_mass_mₑ": 1.3, "electron_masses_by_direction_mₑ": {"along b": 1.1, "at 20° from [10−1]": 1.1, "at 6° from [101]": 2.4}, "electron_density_of_states_mass_mₑ": 2.0, "effective_density_of_conduction_states_at_300_K_per_cm3": 7.2e+19, "distance_to_the_next_conduction_band_of_its_spin_eV": 0.14, "hole_mass_mₑ": 1.9, "hole_masses_by_direction_mₑ": {"at 8° from [10−1]": 1.1, "along b": 1.7, "at 6° from [101]": 12}, "hole_density_of_states_mass_mₑ": 5.3, "effective_density_of_valence_states_at_300_K_per_cm3": 3e+20, "distance_to_the_next_valence_band_of_its_spin_eV": 0.14}, "ground_state": {"method": "r²SCAN", "program": "dft", "energy_above_hull_meV_per_atom": 137, "magnetic_order": "antiferromagnetic"}, "notes_on_the_results": {"notes": ["HSE06 puts a band edge in another valley, so the masses may differ from these.", "The gap of these bands, 0.94 eV, is well under HSE06's, 2.26, but HSE06 can overstate the gaps of such compounds, so either may be the nearer.", "The magnetic cell is twice as large as the crystal's primitive cell. That folds the bands, so the next band can be the same one, brought from another wavevector.", "The remaining notes are on the crystal's structure and ground state.", "Without a U, the gap in r²SCAN of a compound with moments on an open d shell can be several times too narrow."]}, "run_times": {"this_property": ["r²SCAN single point with band energies, 6 runs (12 atoms, 240 k-points, spin-polarised): from 13 s (bands at 2 k-points) to 25 s (bands at 320 k-points) on 16 vCPUs (AMD EPYC), summing to 1.8 min.", "BoltzTraP2, band interpolation and Boltzmann transport (12 atoms, 12 bands, 608 irreducible k-points): 13 s on 4 vCPUs (Intel Xeon).", "Together these used 30 vCPU-minutes."]}}